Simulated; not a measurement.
{"formula": "Rb5Zr4F21", "space_group": "P2_1", "property": "electric field gradients and quadrupole couplings", "method": {"name": "r²SCAN", "program": "dft", "known_error": "In our tests on 74 crystals, 83 quadrupole couplings of various elements lay typically 10% from the measured ones, and within 25% four times in five, though small ones can be far off."}, "notes": ["The gradients are for atoms at rest. Vzz is the tensor's principal value of largest size. A coupling is the size of eQVzz/h, for the isotope's tabulated quadrupole moment Q (Stone, IAEA, INDC(NDS)-0833, 2021). A site's number counts its element's sites in the structure's order.", "The remaining notes are on the crystal's structure and ground state.", "The gap of a halide in r²SCAN is typically 25 to 35% too narrow, by our tests."], "caution": "Some of these results are doubtful; see the notes after them.", "structure": {"cell": {"a": 7.819, "b": 11.175, "c": 11.574, "beta": 98.42}, "sites": [["Rb", "2a", 0.0248, 0, 0.2431], ["Rb", "2a", 0.1616, 0.6639, 0.3984], ["Rb", "2a", 0.1905, 0.8468, 0.9542], ["Rb", "2a", 0.2817, 0.5093, 0.1099], ["Rb", "2a", 0.3171, 0.9622, 0.6106], ["Zr", "2a", 0.1707, 0.291, 0.4113], ["Zr", "2a", 0.213, 0.1857, 0.9095], ["Zr", "2a", 0.4669, 0.6466, 0.7754], ["Zr", "2a", 0.4974, 0.826, 0.268], ["F", "2a", -0.0051, 0.2805, 0.2705], ["F", "2a", 0.0111, 0.3769, 0.499], ["F", "2a", 0.063, 0.0809, 0.7929], ["F", "2a", 0.0406, 0.1172, 0.005], ["F", "2a", 0.1027, 0.1317, 0.4689], ["F", "2a", 0.1128, 0.3478, 0.9391], ["F", "2a", 0.2322, 0.264, 0.7431], ["F", "2a", 0.2559, 0.7788, 0.187], ["F", "2a", 0.2835, 0.4316, 0.3479], ["F", "2a", 0.2981, 0.6184, 0.8838], ["F", "2a", 0.3348, 0.6936, 0.6219], ["F", "2a", 0.3233, 0.179, 0.3195], ["F", "2a", 0.3386, 0.1992, 0.086], ["F", "2a", 0.344, 0.8916, 0.3787], ["F", "2a", 0.3437, 0.4822, 0.701], ["F", "2a", 0.3634, 0.3013, 0.5512], ["F", "2a", 0.381, 0.0526, 0.9104], ["F", "2a", 0.3861, 0.9898, 0.1741], ["F", "2a", 0.4327, 0.8218, 0.8], ["F", "2a", 0.4556, 0.2927, 0.905], ["F", "2a", 0.4809, 0.6514, 0.3031]], "relaxed_in": "r²SCAN", "starting_structure": "a measured one from the Crystallography Open Database"}, "values": {"sites": {"Rb1": {"Vzz_1e21_V_per_m2": -2.68, "asymmetry": 0.77, "Vzz_axis": "at 31° to its shortest bond (to F)", "isotope": "87Rb", "quadrupole_coupling_size_MHz": 8.65, "highest_NQR_line_MHz": 4.74}, "Rb2": {"Vzz_1e21_V_per_m2": 3.8, "asymmetry": 0.56, "Vzz_axis": "at 77° to its shortest bond (to F)", "isotope": "87Rb", "quadrupole_coupling_size_MHz": 12.3, "highest_NQR_line_MHz": 6.45}, "Rb3": {"Vzz_1e21_V_per_m2": -3.73, "asymmetry": 0.72, "Vzz_axis": "at 39° to its shortest bond (to F)", "isotope": "87Rb", "quadrupole_coupling_size_MHz": 12.0, "highest_NQR_line_MHz": 6.52}, "Rb4": {"Vzz_1e21_V_per_m2": -2.86, "asymmetry": 0.91, "Vzz_axis": "at 48° to its shortest bond (to F)", "isotope": "87Rb", "quadrupole_coupling_size_MHz": 9.24, "highest_NQR_line_MHz": 5.22}, "Rb5": {"Vzz_1e21_V_per_m2": 4.6, "asymmetry": 0.53, "Vzz_axis": "at 82° to its shortest bond (to F)", "isotope": "87Rb", "quadrupole_coupling_size_MHz": 14.8, "highest_NQR_line_MHz": 7.76}, "Zr1": {"Vzz_1e21_V_per_m2": 5.42, "asymmetry": 0.57, "isotope": "91Zr", "quadrupole_coupling_size_MHz": 23.1, "highest_NQR_line_MHz": 6.56}, "Zr2": {"Vzz_1e21_V_per_m2": -7.56, "asymmetry": 0.52, "isotope": "91Zr", "quadrupole_coupling_size_MHz": 32.2, "highest_NQR_line_MHz": 9.21}, "Zr3": {"Vzz_1e21_V_per_m2": -5.55, "asymmetry": 0.35, "isotope": "91Zr", "quadrupole_coupling_size_MHz": 23.6, "highest_NQR_line_MHz": 6.92}, "Zr4": {"Vzz_1e21_V_per_m2": 5.36, "asymmetry": 0.45, "isotope": "91Zr", "quadrupole_coupling_size_MHz": 22.8, "highest_NQR_line_MHz": 6.59}, "F1": {"Vzz_1e21_V_per_m2": 1.88, "asymmetry": 0.43}, "F2": {"Vzz_1e21_V_per_m2": 1.98, "asymmetry": 0.64}, "F3": {"Vzz_1e21_V_per_m2": 4.8, "asymmetry": 0.66}, "F4": {"Vzz_1e21_V_per_m2": -4.58, "asymmetry": 0.99}, "F5": {"Vzz_1e21_V_per_m2": 2.02, "asymmetry": 0.3}, "F6": {"Vzz_1e21_V_per_m2": 3.03, "asymmetry": 0.46}, "F7": {"Vzz_1e21_V_per_m2": 5.29, "asymmetry": 0.86}, "F8": {"Vzz_1e21_V_per_m2": 5.96, "asymmetry": 0.2}, "F9": {"Vzz_1e21_V_per_m2": 1.79, "asymmetry": 0.7}, "F10": {"Vzz_1e21_V_per_m2": 2.8, "asymmetry": 0.63}, "F11": {"Vzz_1e21_V_per_m2": 4.9, "asymmetry": 0.66}, "F12": {"Vzz_1e21_V_per_m2": 6.22, "asymmetry": 0.2}, "F13": {"Vzz_1e21_V_per_m2": 8.71, "asymmetry": 0.42}, "F14": {"Vzz_1e21_V_per_m2": 4.73, "asymmetry": 0.81}, "F15": {"Vzz_1e21_V_per_m2": 4.97, "asymmetry": 0.52}, "F16": {"Vzz_1e21_V_per_m2": 7.32, "asymmetry": 0.21}, "F17": {"Vzz_1e21_V_per_m2": 2.89, "asymmetry": 0.94}, "F18": {"Vzz_1e21_V_per_m2": 4.85, "asymmetry": 0.29}, "F19": {"Vzz_1e21_V_per_m2": -4.54, "asymmetry": 0.97}, "F20": {"Vzz_1e21_V_per_m2": 5.06, "asymmetry": 0.51}, "F21": {"Vzz_1e21_V_per_m2": 4.59, "asymmetry": 0.93}}}, "ground_state": {"method": "r²SCAN", "program": "dft", "energy_above_hull_meV_per_atom": 9, "magnetic_order": "none"}, "notes_on_the_results": {"notes": ["Where the asymmetry is near 1, Vzz's sign and axis say little."]}, "run_times": {"this_property": ["r²SCAN single point with electric field gradients (60 atoms, 40 k-points): 50 s on 16 vCPUs (AMD EPYC)."]}}